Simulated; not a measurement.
{"formula": "LaNiGa2", "space_group": "Cmmm", "property": "vacancy", "of": {"defect": "La vacancy", "charge": 0}, "method": {"name": "r²SCAN supercell, relaxed in a fixed cell", "program": "dft", "known_error": "In 25 pure metals the vacancy's energy was 0.3 eV from the measured one on average and up to 1.1 eV off; no alloy or metallic compound was checked, and of magnetic compounds only two oxides, whose O vacancies were 0.3 and 0.9 eV too high."}, "notes": ["It is in a supercell of 48 atoms that repeats every 9.5 Å.", "In the compound the chemical potential of La is at most its element's, and wherever it is lower, the vacancy costs less by as much."], "values": {"formation_energy_with_its_atom_put_in_its_element_eV": 4.12, "the_same_with_no_atom_moved_eV": 4.36, "element_as": "double hcp La (space group P6_3/mmc)", "change_of_net_moment_muB": 0.0}, "structure": {"cell": {"a": 4.234, "b": 17.572, "c": 4.246}, "sites": [["La", "4i", 0, 0.3588, 0], ["Ni", "4j", 0, 0.0712, 0.5], ["Ga", "2a", 0, 0, 0], ["Ga", "2c", 0.5, 0, 0.5], ["Ga", "4j", 0, 0.2093, 0.5]], "relaxed_in": "r²SCAN", "starting_structure": "a calculated one from the Materials Project"}, "ground_state": {"method": "r²SCAN", "program": "dft", "energy_above_hull_meV_per_atom": 0, "magnetic_order": "none"}, "notes_on_the_results": {"notes": ["Relaxing moves the nearest atoms: 10 Ga by between 0.17 Å inwards and 0.07 Å outwards; 4 Ni by 0.06 Å outwards.", "A learned potential (PET-OMat) gave DFT its first guess, and found no other low minimum by pushing the atoms around this vacancy."]}, "run_times": {"this_property": ["The learned potential PET-OMat, relaxations of a supercell with a vacancy (47 atoms, 1 defect position): 28 s on 16 vCPUs (AMD EPYC).", "r²SCAN relaxation in a fixed cell, 2 runs (3×3×3 k-mesh): 1.8 min (47 atoms, 5 steps) and 2.0 min (48 atoms, 4 steps) on 16 vCPUs (Intel Xeon).", "r²SCAN single point, 5 runs: from 30 s (8 atoms, 900 k-points) to 4.7 min (47 atoms, 150 k-points) on 16 vCPUs (Intel Xeon), summing to 12 min.", "r²SCAN single point (8 atoms, 162 k-points): 15 s on 4 vCPUs (Intel Xeon).", "Together these used 4.3 vCPU-hours.", "Its runs, timed or not, include those on the perfect crystal, but not any shared ones behind its element's energy."]}}